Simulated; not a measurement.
{"formula": "RbK3(O2)4", "space_group": "I4/mmm", "property": "magnetic ground state among collinear orders", "method": {"name": "r²SCAN", "program": "dft", "known_error": "On insulators without a U in our tests, it told rightly whether a magnet has a net moment or is an antiferromagnet in 124 of 135, missed measured ordered moments by 0.4 μB on average, and gave an order to 9 of 22 that really have none. Its competing phases and elements may have used any of our builds. Put on one zero, their energies agreed within 0.13 meV per atom in nine of ten, but about one magnetic run in fifty ended in another state."}, "notes": ["The moments are spins alone, and a site's is that within a sphere whose radius is about 0.4 of its atom's shortest bond.", "Where the moments lie on non-metals, the gap in r²SCAN can be far narrower than a hybrid functional's."], "caution": "Some of these results are doubtful; see the notes after them.", "values": {"magnetic_order": "antiferromagnetic", "kind_of_order_is_decided_in_this_method": false, "net_moment_μB_per_formula_unit": 0.0, "site_moments_μB": {"O": [0.32, -0.32]}, "list_of_orders": [{"order": "the ground state's order (spins opposed in all of the O–O pairs at 3.00 Å and none at 3.55 Å)", "energy_meV_per_magnetic_atom": -1.4}, {"order": "spins opposed in all of the O–O pairs at 3.00 Å and half at 3.55 Å", "energy_meV_per_magnetic_atom": -1.0}, {"order": "spins opposed in all of the O–O pairs at 3.00 Å and all at 3.55 Å", "energy_meV_per_magnetic_atom": -0.8}, {"order": "spins opposed in none of the O–O pairs at 3.00 Å and half at 3.55 Å", "energy_meV_per_magnetic_atom": -0.6}, {"order": "parallel spins", "energy_meV_per_magnetic_atom": 0}]}, "structure": {"cell": {"a": 7.268, "c": 8.672}, "sites": [["Rb", "2a", 0, 0, 0], ["K", "2b", 0, 0, 0.5], ["K", "4d", 0, 0.5, 0.25], ["O", "16m", 0.2444, 0.2444, 0.3268]], "relaxed_in": "r²SCAN", "starting_structure": "a calculated one from the Alexandria database"}, "ground_state": {"method": "r²SCAN", "program": "dft", "energy_above_hull_meV_per_atom": 32}, "notes_on_the_results": {"notes": ["By their coarse meshes of k-points, the list's energies can be several meV off.", "The magnetic order is undecided, since the lowest states are too close to rank with confidence. One of them has a net moment of 2.0 μB per formula unit, and the values are for another. Spins are parallel out to 1.34 Å, and opposed in all of the O–O pairs at 3.00 Å and in none at 3.55 Å. The spins form (001) layers 1.3 to 3.0 Å apart, two up and two down.", "This is the lowest state found from eight collinear starts. The list's distances and energies, per O, are from rougher runs with fewer k-points, on the structure relaxed from parallel spins. With the full k-points, and relaxed only where that promised a gain, this state lies 1.3 meV per O below parallel spins. Relaxing this order promised next to no gain, so its structure is the one to which the parallel start relaxed. The gap depends on the order: in r²SCAN and on the same k-points, another state, with a net moment of 2.0 μB per formula unit, has a gap that is 0.11 eV narrower. The list leaves out further states, from −0.5 up. In the list, the state at 0 is a metal."]}}